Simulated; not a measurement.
{"material": "amorphous Si₀.₇Mg₀.₃O₁.₇ on SiGe", "family": "amorphous insulators on silicon, germanium and other cubic channels", "design": {"channel": "SiGe", "host": "Si", "guest": "Mg", "share": 0.3, "nitrogen": 0}, "what": "one periodic stack of amorphous Si₀.₇Mg₀.₃O₁.₇ and SiGe(001), with two interfaces", "formula": "Mg15Ge44O101Si79", "method": "A stack is periodic, with two abrupt interfaces on SiGe(001), and has no native oxide, interlayer, hydrogen or fixed charge. The insulator has just enough extra anions to take the electrons of the faces' cut bonds. The channel is an unstrained, ordered cell of eight atoms, and not a random alloy. The insulator was melted and quenched between the faces by the learned potential PET-MAD, with every mass set to 25 u, under restraints that keep the channel whole, its back bonds free of anions, the anions apart and the film unpolarised. Then r²SCAN relaxed it for up to about eight steps at one k-point, with the channel's inner planes held, and lined up the two sides by the potentials at their atoms. The insulator's edges are medians over 6 cells of the glass alone, which PET-MAD quenched and r²SCAN relaxed. They are from PBE0 with 1/ε∞ of exact exchange, in one snapshot of PET-MAD's zero-point and 300 K vibrations. The channel's edges are HSE06's at r²SCAN's lattice, with the valence edge raised as spin–orbit coupling raises r²SCAN's. The code is our DFT code, but for the channel's lattice and spin–orbit shift and the glass's ε∞, which are VASP's.", "check_against_measurements": {"summary": "This method failed its check, against internal photoemission from one group on 12 channels and photoemission from seven groups on silicon. Between channels, a change in the insulator's conduction edge over the channel's valence edge was 0.68 eV off (root mean square), where 0.5 was allowed and predicting no change gives 0.70. A change of insulator was 0.69 eV off for electrons, against 0.64, and 0.87 for holes, against 0.92. Without silica, both were about twice as far off as predicting no change. Against internal photoemission, the conduction edges of insulators other than silica lay 0.5 eV too low on silicon, on average, and 0.5 eV too high on germanium. Barriers for holes were 0.7 eV too high on average, and Al₂O₃'s and HfO₂'s on silicon 0.9 to 2.3 eV too high. Nine of the alloy channels weren't compared, SiGe among them. The channel's gap, which the barrier for electrons subtracts, is unchecked, as are the density, the permittivity and the bonds.", "properties": {}}, "caveats": ["The potential feels no long-range field, and it sets where the ions near the interface end up, and so the interface's dipole. Melting eight pairs again in r²SCAN moved their mean barriers by up to 0.7 eV, and the standard errors leave that out.", "A stack has a gap if r²SCAN gives it over 0.3 eV at its one k-point. The others are averaged in, and the mean is unsound if they are the majority.", "By our own rule, a cell is partly crystallised if its cations' strongest Bragg peak is over half a perfect crystal's. Glassy ones have 0.15 to 0.4 of it, and some lie between.", "The hybrid's gaps of these glasses can miss those of real films by about 2 eV either way. Silica's is 9.9 eV against a measured 8.9 (Afanas'ev and Stesmans, 2000)."], "this_stack": {"electron_barrier_ev": 3.099, "hole_barrier_ev": 4.464, "r2scan_gap_at_one_k_point_ev": 1.175}, "mean_of_all_stacks": {"electron_barrier_ev": 2.66, "hole_barrier_ev": 4.903, "percent_with_a_gap": 100.0}, "partly_crystallised": false, "strongest_bragg_peak_of_the_cations": 0.148, "mean_atom_of_the_channel_faces": {"bonds_to_insulator_anions": 2.0, "bonds_to_insulator_cations": 0.062, "bonds_along_the_face": 0.0, "share_with_under_four_bonds": 0.062}, "largest_force_left_ev_angstrom": 0.045, "quench_ps": 13.8, "structure_from_learned_potential": {"lattice_angstrom": [[11.106, 0.0, 0.0], [0.0, 11.106, 0.0], [0.0, 0.0, 32.616]], "sites_fractional": [["Si", 0.9674, 0.9535, 0.4208], ["Ge", 0.2676, 0.2777, 0.4264], ["Si", 0.0258, 0.5194, 0.42], ["Ge", 0.2256, 0.7404, 0.442], ["Si", 0.5577, 0.0104, 0.4421], ["Ge", 0.7495, 0.2387, 0.4237], ["Si", 0.4821, 0.4685, 0.4304], ["Ge", 0.7585, 0.7427, 0.4278], ["Si", 0.1353, 0.3872, 0.3799], ["Ge", 0.3671, 0.1261, 0.3842], ["Si", 0.1215, 0.8533, 0.3847], ["Ge", 0.3724, 0.6275, 0.3922], ["Si", 0.6167, 0.3701, 0.384], ["Ge", 0.8877, 0.1187, 0.3821], ["Si", 0.6216, 0.871, 0.3896], ["Ge", 0.8781, 0.6197, 0.3814], ["Si", 0.0082, 0.2523, 0.3413], ["Ge", 0.2387, 0.9932, 0.3426], ["Si", 0.9997, 0.746, 0.3392], ["Ge", 0.2608, 0.51, 0.3401], ["Si", 0.5024, 0.2448, 0.3408], ["Ge", 0.7443, 0.998, 0.3423], ["Si", 0.4991, 0.7482, 0.3454], ["Ge", 0.7424, 0.4964, 0.3414], ["Si", 0.1223, 0.125, 0.298], ["Ge", 0.3778, 0.375, 0.298], ["Si", 0.1223, 0.625, 0.298], ["Ge", 0.3778, 0.875, 0.298], ["Si", 0.6223, 0.125, 0.298], ["Ge", 0.8778, 0.375, 0.298], ["Si", 0.6223, 0.625, 0.298], ["Ge", 0.8778, 0.875, 0.298], ["Si", 0.0027, 0.0, 0.2554], ["Ge", 0.2472, 0.25, 0.2554], ["Si", 0.0027, 0.5, 0.2554], ["Ge", 0.2472, 0.75, 0.2554], ["Si", 0.5027, 0.0, 0.2554], ["Ge", 0.7472, 0.25, 0.2554], ["Si", 0.5027, 0.5, 0.2554], ["Ge", 0.7472, 0.75, 0.2554], ["Si", 0.1223, 0.375, 0.2128], ["Ge", 0.3778, 0.125, 0.2128], ["Si", 0.1223, 0.875, 0.2128], ["Ge", 0.3778, 0.625, 0.2128], ["Si", 0.6223, 0.375, 0.2128], ["Ge", 0.8778, 0.125, 0.2128], ["Si", 0.6223, 0.875, 0.2128], ["Ge", 0.8778, 0.625, 0.2128], ["Si", 0.0027, 0.25, 0.1703], ["Ge", 0.2472, 0.0, 0.1703], ["Si", 0.0027, 0.75, 0.1703], ["Ge", 0.2472, 0.5, 0.1703], ["Si", 0.5027, 0.25, 0.1703], ["Ge", 0.7472, 0.0, 0.1703], ["Si", 0.5027, 0.75, 0.1703], ["Ge", 0.7472, 0.5, 0.1703], ["Si", 0.1223, 0.125, 0.1277], ["Ge", 0.3778, 0.375, 0.1277], ["Si", 0.1223, 0.625, 0.1277], ["Ge", 0.3778, 0.875, 0.1277], ["Si", 0.6223, 0.125, 0.1277], ["Ge", 0.8778, 0.375, 0.1277], ["Si", 0.6223, 0.625, 0.1277], ["Ge", 0.8778, 0.875, 0.1277], ["Si", 0.0112, 0.998, 0.0866], ["Ge", 0.2504, 0.25, 0.0825], ["Si", 0.0031, 0.4958, 0.0854], ["Ge", 0.2518, 0.7472, 0.0857], ["Si", 0.5067, 0.0052, 0.084], ["Ge", 0.753, 0.2476, 0.0829], ["Si", 0.5004, 0.5019, 0.0852], ["Ge", 0.7535, 0.7458, 0.0886], ["Si", 0.1183, 0.3762, 0.0402], ["Ge", 0.3928, 0.1355, 0.0386], ["Si", 0.1343, 0.877, 0.044], ["Ge", 0.3781, 0.6271, 0.041], ["Si", 0.6301, 0.3883, 0.0437], ["Ge", 0.903, 0.1268, 0.0426], ["Si", 0.6423, 0.8788, 0.048], ["Ge", 0.885, 0.6294, 0.0457], ["Si", 0.0463, 0.2185, 0.996], ["Ge", 0.2593, 0.0027, 0.9981], ["Si", 0.0092, 0.7523, 0.0054], ["Ge", 0.2072, 0.5375, 0.0001], ["Si", 0.5155, 0.276, 0.9985], ["Ge", 0.8098, 0.9614, 0.0056], ["Si", 0.5299, 0.7484, 0.0093], ["Ge", 0.7351, 0.5387, 0.0014], ["O", 0.5759, 0.6656, 0.8813], ["Mg", 0.2481, 0.369, 0.8121], ["O", 0.9559, 0.8777, 0.7546], ["O", 0.2194, 0.2379, 0.5493], ["O", 0.6214, 0.0052, 0.8325], ["O", 0.1029, 0.8072, 0.6496], ["O", 0.9999, 0.9585, 0.8966], ["Si", 0.6895, 0.6332, 0.8482], ["O", 0.0748, 0.1686, 0.6111], ["O", 0.4601, 0.3722, 0.9656], ["Si", 0.8894, 0.3305, 0.69], ["Si", 0.785, 0.3149, 0.769], ["Si", 0.9168, 0.2793, 0.9116], ["O", 0.3315, 0.7231, 0.6513], ["Si", 0.364, 0.9839, 0.9074], ["O", 0.1684, 0.2677, 0.7721], ["Si", 0.7055, 0.0715, 0.7985], ["Si", 0.802, 0.1197, 0.5582], ["Si", 0.639, 0.5653, 0.7642], ["O", 0.7141, 0.9107, 0.6853], ["O", 0.0189, 0.2545, 0.502], ["O", 0.9027, 0.665, 0.9167], ["O", 0.7143, 0.2173, 0.7981], ["Si", 0.9646, 0.0011, 0.7811], ["Si", 0.1603, 0.2745, 0.5942], ["O", 0.6065, 0.1815, 0.9772], ["O", 0.4926, 0.3042, 0.6534], ["O", 0.3094, 0.5398, 0.7833], ["O", 0.9956, 0.8287, 0.5158], ["O", 0.8647, 0.4711, 0.6852], ["O", 0.7091, 0.8736, 0.9009], ["O", 0.1665, 0.7279, 0.8119], ["O", 0.5372, 0.9165, 0.6184], ["Si", 0.4184, 0.9861, 0.6058], ["O", 0.8793, 0.043, 0.526], ["O", 0.9989, 0.1143, 0.7534], ["Mg", 0.6836, 0.9979, 0.6293], ["O", 0.4282, 0.0357, 0.5584], ["O", 0.0595, 0.0072, 0.8209], ["O", 0.1762, 0.5591, 0.6292], ["Si", 0.6151, 0.9891, 0.71], ["Si", 0.9262, 0.3584, 0.4862], ["O", 0.1133, 0.0457, 0.528], ["O", 0.3022, 0.5431, 0.7018], ["O", 0.1506, 0.1202, 0.9905], ["O", 0.0877, 0.6136, 0.4528], ["Si", 0.1573, 0.5225, 0.5787], ["O", 0.6629, 0.0674, 0.5585], ["O", 0.496, 0.9096, 0.7188], ["O", 0.8879, 0.2561, 0.6478], ["Si", 0.2888, 0.1338, 0.8624], ["O", 0.6783, 0.5993, 0.6575], ["O", 0.081, 0.3947, 0.5846], ["Si", 0.0333, 0.2576, 0.756], ["Si", 0.3849, 0.4642, 0.9368], ["O", 0.7977, 0.2646, 0.5563], ["Si", 0.2384, 0.6109, 0.8241], ["Si", 0.4624, 0.1724, 0.6736], ["O", 0.0033, 0.2526, 0.951], ["Si", 0.5401, 0.0717, 0.5292], ["O", 0.9356, 0.475, 0.5148], ["O", 0.2478, 0.4635, 0.9531], ["O", 0.3754, 0.1318, 0.9035], ["O", 0.7918, 0.2699, 0.7215], ["Mg", 0.8312, 0.7715, 0.7799], ["Mg", 0.211, 0.8903, 0.8157], ["O", 0.3332, 0.2069, 0.8236], ["O", 0.0201, 0.0157, 0.4617], ["O", 0.3811, 0.3746, 0.452], ["O", 0.277, 0.5053, 0.5526], ["O", 0.5123, 0.5542, 0.7394], ["O", 0.2877, 0.9471, 0.947], ["O", 0.2903, 0.915, 0.6105], ["O", 0.8425, 0.0723, 0.6047], ["O", 0.6616, 0.0299, 0.7541], ["Si", 0.8192, 0.5797, 0.6546], ["O", 0.8621, 0.8643, 0.438], ["Si", 0.3721, 0.5959, 0.7421], ["O", 0.7278, 0.6761, 0.4774], ["O", 0.4214, 0.0408, 0.4275], ["O", 0.791, 0.298, 0.4754], ["O", 0.9264, 0.3208, 0.7841], ["O", 0.6318, 0.1038, 0.9017], ["Mg", 0.6927, 0.7391, 0.6898], ["O", 0.4901, 0.9155, 0.8968], ["O", 0.6309, 0.659, 0.9862], ["O", 0.2761, 0.3133, 0.6213], ["Mg", 0.8851, 0.836, 0.9107], ["O", 0.9318, 0.1803, 0.8749], ["O", 0.5247, 0.2092, 0.5133], ["O", 0.4678, 0.3704, 0.5716], ["O", 0.7809, 0.0339, 0.9585], ["O", 0.2914, 0.9783, 0.862], ["O", 0.8369, 0.0107, 0.8057], ["O", 0.5529, 0.9777, 0.4909], ["O", 0.0734, 0.632, 0.565], ["Mg", 0.3744, 0.3069, 0.5216], ["O", 0.1823, 0.4945, 0.8444], ["O", 0.5961, 0.1023, 0.6783], ["Si", 0.3571, 0.883, 0.7323], ["Si", 0.8511, 0.5338, 0.9109], ["Si", 0.4144, 0.3655, 0.6174], ["Mg", 0.3049, 0.1459, 0.764], ["Si", 0.9519, 0.1274, 0.6359], ["O", 0.7, 0.4905, 0.5335], ["O", 0.3992, 0.1736, 0.7168], ["Si", 0.4443, 0.5977, 0.8833], ["O", 0.5694, 0.4969, 0.4693], ["O", 0.9388, 0.4184, 0.9007], ["O", 0.7775, 0.736, 0.8334], ["O", 0.3972, 0.1015, 0.6363], ["O", 0.7182, 0.443, 0.7675], ["Si", 0.14, 0.1787, 0.5109], ["O", 0.4237, 0.6102, 0.9343], ["Si", 0.6341, 0.5894, 0.5041], ["O", 0.0224, 0.3131, 0.7103], ["O", 0.3545, 0.662, 0.8526], ["O", 0.3062, 0.9638, 0.7701], ["O", 0.7818, 0.2604, 0.9298], ["Mg", 0.0083, 0.6554, 0.5101], ["Si", 0.3017, 0.5827, 0.6541], ["Si", 0.7025, 0.1462, 0.9418], ["O", 0.7549, 0.5256, 0.8728], ["O", 0.9692, 0.0297, 0.6696], ["O", 0.4905, 0.8393, 0.9747], ["O", 0.1037, 0.6562, 0.9843], ["O", 0.7153, 0.6801, 0.7469], ["O", 0.4217, 0.4494, 0.8877], ["O", 0.2693, 0.9088, 0.6937], ["Mg", 0.66, 0.3236, 0.5202], ["O", 0.4068, 0.5126, 0.6281], ["O", 0.3593, 0.7408, 0.7449], ["Mg", 0.0152, 0.679, 0.6209], ["O", 0.9129, 0.8449, 0.9813], ["Mg", 0.9705, 0.866, 0.6879], ["O", 0.9627, 0.4006, 0.4405], ["Mg", 0.8483, 0.4461, 0.5665], ["Si", 0.9981, 0.9683, 0.5093], ["Si", 0.6223, 0.9729, 0.881], ["O", 0.6015, 0.5858, 0.8119], ["Mg", 0.441, 0.5579, 0.5658], ["O", 0.7806, 0.4909, 0.9534], ["Mg", 0.5826, 0.7737, 0.9294], ["Si", 0.243, 0.8417, 0.65], ["O", 0.6479, 0.1241, 0.4395], ["O", 0.2396, 0.2062, 0.4754], ["Si", 0.0299, 0.0701, 0.8691], ["O", 0.1505, 0.155, 0.8752], ["O", 0.5301, 0.6532, 0.529], ["O", 0.8842, 0.7095, 0.67], ["O", 0.8814, 0.5565, 0.6106]]}, "structure_after_r2scan": {"lattice_angstrom": [[11.106, 0.0, 0.0], [0.0, 11.106, 0.0], [0.0, 0.0, 32.616]], "sites_fractional": [["Si", 0.961, 0.9562, 0.4187], ["Ge", 0.2613, 0.2784, 0.4248], ["Si", 0.021, 0.5203, 0.4178], ["Ge", 0.2199, 0.7385, 0.4418], ["Si", 0.55, 0.0107, 0.4393], ["Ge", 0.74, 0.2388, 0.4199], ["Si", 0.4764, 0.4699, 0.4266], ["Ge", 0.7517, 0.7457, 0.4262], ["Si", 0.1321, 0.3886, 0.3787], ["Ge", 0.3579, 0.1279, 0.382], ["Si", 0.1165, 0.8541, 0.3849], ["Ge", 0.3677, 0.6306, 0.3914], ["Si", 0.6116, 0.3713, 0.3816], ["Ge", 0.8832, 0.1216, 0.3807], ["Si", 0.6166, 0.8705, 0.3882], ["Ge", 0.8728, 0.6221, 0.3809], ["Si", 0.0065, 0.2523, 0.3404], ["Ge", 0.2346, 0.99, 0.3415], ["Si", 0.9983, 0.7463, 0.3389], ["Ge", 0.2612, 0.5097, 0.3394], ["Si", 0.4986, 0.2434, 0.3397], ["Ge", 0.7419, 0.9962, 0.3415], ["Si", 0.4964, 0.7472, 0.3441], ["Ge", 0.7416, 0.4959, 0.3401], ["Si", 0.1223, 0.125, 0.298], ["Ge", 0.3778, 0.375, 0.298], ["Si", 0.1223, 0.625, 0.298], ["Ge", 0.3778, 0.875, 0.298], ["Si", 0.6223, 0.125, 0.298], ["Ge", 0.8778, 0.375, 0.298], ["Si", 0.6223, 0.625, 0.298], ["Ge", 0.8778, 0.875, 0.298], ["Si", 0.0027, 0.0, 0.2554], ["Ge", 0.2472, 0.25, 0.2554], ["Si", 0.0027, 0.5, 0.2554], ["Ge", 0.2472, 0.75, 0.2554], ["Si", 0.5027, 0.0, 0.2554], ["Ge", 0.7472, 0.25, 0.2554], ["Si", 0.5027, 0.5, 0.2554], ["Ge", 0.7472, 0.75, 0.2554], ["Si", 0.1223, 0.375, 0.2128], ["Ge", 0.3778, 0.125, 0.2128], ["Si", 0.1223, 0.875, 0.2128], ["Ge", 0.3778, 0.625, 0.2128], ["Si", 0.6223, 0.375, 0.2128], ["Ge", 0.8778, 0.125, 0.2128], ["Si", 0.6223, 0.875, 0.2128], ["Ge", 0.8778, 0.625, 0.2128], ["Si", 0.0027, 0.25, 0.1703], ["Ge", 0.2472, 0.0, 0.1703], ["Si", 0.0027, 0.75, 0.1703], ["Ge", 0.2472, 0.5, 0.1703], ["Si", 0.5027, 0.25, 0.1703], ["Ge", 0.7472, 0.0, 0.1703], ["Si", 0.5027, 0.75, 0.1703], ["Ge", 0.7472, 0.5, 0.1703], ["Si", 0.1223, 0.125, 0.1277], ["Ge", 0.3778, 0.375, 0.1277], ["Si", 0.1223, 0.625, 0.1277], ["Ge", 0.3778, 0.875, 0.1277], ["Si", 0.6223, 0.125, 0.1277], ["Ge", 0.8778, 0.375, 0.1277], ["Si", 0.6223, 0.625, 0.1277], ["Ge", 0.8778, 0.875, 0.1277], ["Si", 0.0074, 0.0018, 0.0857], ["Ge", 0.2472, 0.2517, 0.0828], ["Si", 0.9981, 0.4978, 0.0851], ["Ge", 0.2489, 0.7497, 0.0852], ["Si", 0.5047, 0.0071, 0.084], ["Ge", 0.75, 0.2498, 0.0826], ["Si", 0.4966, 0.5032, 0.0845], ["Ge", 0.7512, 0.7466, 0.0885], ["Si", 0.1127, 0.3766, 0.0403], ["Ge", 0.3861, 0.1352, 0.038], ["Si", 0.1281, 0.8777, 0.0431], ["Ge", 0.3728, 0.6285, 0.0396], ["Si", 0.6242, 0.3873, 0.0421], ["Ge", 0.8945, 0.1272, 0.0404], ["Si", 0.6357, 0.8764, 0.048], ["Ge", 0.8771, 0.6275, 0.0439], ["Si", 0.0393, 0.2228, 0.9952], ["Ge", 0.2485, 0.0069, 0.9975], ["Si", 0.0024, 0.7527, 0.0047], ["Ge", 0.1985, 0.5382, 0.9997], ["Si", 0.5062, 0.2745, 0.9977], ["Ge", 0.8001, 0.9583, 0.0051], ["Si", 0.5216, 0.7521, 0.0075], ["Ge", 0.7231, 0.5396, 0.9991], ["O", 0.555, 0.6678, 0.8794], ["Mg", 0.2178, 0.3713, 0.81], ["O", 0.9293, 0.8833, 0.7528], ["O", 0.1978, 0.2443, 0.5493], ["O", 0.5974, 0.007, 0.8294], ["O", 0.0755, 0.8161, 0.6462], ["O", 0.9848, 0.9588, 0.8944], ["Si", 0.666, 0.6349, 0.8456], ["O", 0.0474, 0.1766, 0.6095], ["O", 0.4483, 0.3723, 0.9656], ["Si", 0.8552, 0.334, 0.6866], ["Si", 0.7527, 0.3176, 0.7657], ["Si", 0.9026, 0.281, 0.9128], ["O", 0.3031, 0.7309, 0.6476], ["Si", 0.3501, 0.9921, 0.9053], ["O", 0.1382, 0.2776, 0.7681], ["Si", 0.6793, 0.0756, 0.7955], ["Si", 0.7844, 0.1191, 0.5553], ["Si", 0.6109, 0.5701, 0.7618], ["O", 0.6844, 0.9147, 0.6813], ["O", 0.0047, 0.2572, 0.4989], ["O", 0.8802, 0.6657, 0.9132], ["O", 0.6794, 0.2217, 0.7944], ["Si", 0.9402, 0.0071, 0.7793], ["Si", 0.134, 0.2825, 0.5933], ["O", 0.5847, 0.175, 0.9733], ["O", 0.4655, 0.3111, 0.6517], ["O", 0.2848, 0.5471, 0.7815], ["O", 0.9837, 0.8328, 0.5123], ["O", 0.8273, 0.4738, 0.6815], ["O", 0.6945, 0.8731, 0.8965], ["O", 0.1459, 0.7325, 0.8115], ["O", 0.5094, 0.9217, 0.6143], ["Si", 0.392, 0.9935, 0.6019], ["O", 0.8627, 0.0433, 0.5231], ["O", 0.9762, 0.1176, 0.7504], ["Mg", 0.6577, 0.9994, 0.6254], ["O", 0.4067, 0.0438, 0.5542], ["O", 0.0362, 0.0121, 0.8187], ["O", 0.1476, 0.5654, 0.628], ["Si", 0.5883, 0.9941, 0.707], ["Si", 0.9138, 0.3618, 0.4827], ["O", 0.0981, 0.051, 0.5267], ["O", 0.2741, 0.5517, 0.6998], ["O", 0.1433, 0.1253, 0.9875], ["O", 0.0804, 0.6134, 0.4514], ["Si", 0.1301, 0.5315, 0.5774], ["O", 0.6453, 0.0652, 0.5562], ["O", 0.4683, 0.916, 0.7163], ["O", 0.8551, 0.2589, 0.6445], ["Si", 0.27, 0.1376, 0.8594], ["O", 0.6491, 0.611, 0.6524], ["O", 0.0548, 0.4019, 0.5822], ["Si", 0.003, 0.2624, 0.7525], ["Si", 0.3717, 0.4629, 0.9369], ["O", 0.7809, 0.2635, 0.5523], ["Si", 0.2161, 0.6141, 0.8237], ["Si", 0.4348, 0.1777, 0.6705], ["O", 0.9988, 0.2627, 0.9499], ["Si", 0.5243, 0.0732, 0.5264], ["O", 0.9203, 0.4783, 0.5112], ["O", 0.2344, 0.461, 0.9526], ["O", 0.3599, 0.14, 0.8995], ["O", 0.7589, 0.2719, 0.7182], ["Mg", 0.8109, 0.7682, 0.7766], ["Mg", 0.1888, 0.8954, 0.8144], ["O", 0.3064, 0.2102, 0.8194], ["O", 0.0102, 0.0205, 0.4599], ["O", 0.375, 0.3772, 0.4477], ["O", 0.2496, 0.5194, 0.5515], ["O", 0.4846, 0.5635, 0.7365], ["O", 0.276, 0.9565, 0.9453], ["O", 0.2633, 0.9232, 0.6065], ["O", 0.8221, 0.0719, 0.6019], ["O", 0.6403, 0.0305, 0.7509], ["Si", 0.7894, 0.5859, 0.6513], ["O", 0.8538, 0.8689, 0.4356], ["Si", 0.3441, 0.6039, 0.7402], ["O", 0.7168, 0.6802, 0.4758], ["O", 0.4151, 0.0387, 0.4234], ["O", 0.7799, 0.3012, 0.4713], ["O", 0.8944, 0.3229, 0.7804], ["O", 0.6308, 0.1067, 0.8977], ["Mg", 0.6611, 0.7438, 0.6876], ["O", 0.4763, 0.9244, 0.8952], ["O", 0.6222, 0.6632, 0.9839], ["O", 0.2469, 0.3225, 0.6213], ["Mg", 0.8702, 0.8381, 0.9112], ["O", 0.9132, 0.1821, 0.8755], ["O", 0.5134, 0.2116, 0.5106], ["O", 0.4364, 0.374, 0.57], ["O", 0.7601, 0.0224, 0.9573], ["O", 0.2755, 0.9825, 0.8597], ["O", 0.8141, 0.0251, 0.8036], ["O", 0.5395, 0.9794, 0.4882], ["O", 0.0435, 0.6385, 0.5637], ["Mg", 0.3589, 0.295, 0.5215], ["O", 0.1561, 0.4973, 0.8423], ["O", 0.5678, 0.1073, 0.6755], ["Si", 0.3286, 0.8907, 0.7292], ["Si", 0.8282, 0.5345, 0.9078], ["Si", 0.3856, 0.3729, 0.6163], ["Mg", 0.2723, 0.1519, 0.7603], ["Si", 0.925, 0.1324, 0.634], ["O", 0.6858, 0.4917, 0.5309], ["O", 0.3681, 0.1761, 0.713], ["Si", 0.4245, 0.5977, 0.8834], ["O", 0.5646, 0.4981, 0.4652], ["O", 0.915, 0.4181, 0.8982], ["O", 0.7532, 0.736, 0.8292], ["O", 0.3727, 0.1107, 0.6316], ["O", 0.6878, 0.4464, 0.7638], ["Si", 0.1252, 0.1841, 0.5098], ["O", 0.408, 0.6098, 0.9341], ["Si", 0.6214, 0.5909, 0.5013], ["O", 0.9887, 0.3174, 0.7067], ["O", 0.3327, 0.6602, 0.8527], ["O", 0.2754, 0.9702, 0.7669], ["O", 0.7743, 0.255, 0.935], ["Mg", 0.9933, 0.6593, 0.507], ["Si", 0.2744, 0.5907, 0.652], ["Si", 0.6896, 0.1407, 0.9411], ["O", 0.7329, 0.5266, 0.8691], ["O", 0.942, 0.0359, 0.6681], ["O", 0.4788, 0.8406, 0.9725], ["O", 0.0954, 0.6567, 0.9825], ["O", 0.6898, 0.6821, 0.7438], ["O", 0.4049, 0.4492, 0.8873], ["O", 0.2439, 0.9179, 0.6898], ["Mg", 0.6495, 0.3264, 0.5147], ["O", 0.3795, 0.5199, 0.6263], ["O", 0.3294, 0.7487, 0.7417], ["Mg", 0.9863, 0.6856, 0.6193], ["O", 0.9042, 0.8434, 0.9798], ["Mg", 0.944, 0.8718, 0.6859], ["O", 0.9546, 0.4021, 0.4374], ["Mg", 0.8341, 0.4492, 0.5636], ["Si", 0.9851, 0.9728, 0.5071], ["Si", 0.6086, 0.9756, 0.8781], ["O", 0.575, 0.5893, 0.8095], ["Mg", 0.4164, 0.5621, 0.562], ["O", 0.7561, 0.4919, 0.9497], ["Mg", 0.5718, 0.776, 0.9279], ["Si", 0.2159, 0.8504, 0.6464], ["O", 0.6391, 0.1251, 0.437], ["O", 0.231, 0.2143, 0.476], ["Si", 0.0107, 0.073, 0.8678], ["O", 0.1317, 0.1579, 0.8721], ["O", 0.5123, 0.6514, 0.5248], ["O", 0.858, 0.7133, 0.6675], ["O", 0.8544, 0.5614, 0.608]]}, "definitions": "The barrier for holes is the channel's valence edge less the insulator's, and that for electrons is the insulator's conduction edge less the channel's. By our own rule, the glass's valence edge passes over one filled level for every 20 anions, which in oxides usually puts it 0.2 to 0.7 eV under the highest, and with nitrogen can put it further. Its conduction edge passes over up to as many empty levels that are spread over fewer than ten atoms.", "run_times": ["r²SCAN and HSE06 on the channel's crystal in our DFT code (8 atoms): 40 s on 16 vCPUs (AMD EPYC).", "melt, quench and vibrations of the glass with PET-MAD, 6 runs (119 atoms): 2,478 to 2,575 s each on 4 vCPUs (AMD EPYC).", "r²SCAN relaxation of the glass in our DFT code, 6 runs (119 atoms): 84 to 289 s each on 16 vCPUs (AMD EPYC).", "levels of the glass in our DFT code, once with HSE06 and twice with dielectric-dependent PBE0, 6 runs (119 atoms): 257 to 471 s each on 16 vCPUs (AMD EPYC, Intel Xeon).", "melt and quench of the insulator on the channel with PET-MAD, 10 runs (239 atoms): 712 to 1,628 s each on 16 vCPUs (AMD EPYC, Intel Xeon).", "r²SCAN relaxation of the stack in our DFT code, 10 runs (239 atoms): 138 to 617 s each on 16 vCPUs (AMD EPYC, Intel Xeon)."]}